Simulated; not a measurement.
{"formula": "BiAs3S6", "space_group": "P2_1/m", "property": "lattice thermal conductivity", "of": {"temperature_K": 300}, "method": {"name": "harmonic phonons by finite displacements in r²SCAN+rVV10", "program": "Our DFT code for the forces and phonopy 4.13 for the interpolation, with our own scripts for the force constants and sums", "known_error": "In our tests of r²SCAN, 11 of 136 crystals with a measured structure had an imaginary mode, and in 7 crystals whose lowest mode was at 20i to 73i cm⁻¹, VASP's lay within 9 cm⁻¹ of it."}, "notes": ["Wavevectors q are in the reciprocal axes of the conventional cell.", "The vibrations are calculated without spin–orbit coupling, which can shift them with such heavy atoms."], "caution": "Some of these results are doubtful; see the notes after them.", "structure": {"cell": {"a": 11.305, "b": 3.684, "c": 11.521, "beta": 108.84}, "sites": [["Bi", "2e", 0.1751, 0.25, 0.0098], ["As", "2e", 0.3634, 0.25, 0.4468], ["As", "2e", 0.6052, 0.25, 0.1347], ["As", "2e", 0.9177, 0.25, 0.6611], ["S", "2e", 0.1402, 0.25, 0.4805], ["S", "2e", 0.2471, 0.25, 0.8016], ["S", "2e", 0.5612, 0.25, 0.4012], ["S", "2e", 0.603, 0.25, 0.9392], ["S", "2e", 0.7458, 0.25, 0.7227], ["S", "2e", 0.9775, 0.25, 0.1246]], "relaxed_in": "r²SCAN+rVV10", "starting_structure": "a calculated one from the Alexandria database"}, "values": {"conductivity_W_per_m_K": null}, "ground_state": {"method": "r²SCAN+rVV10", "program": "our DFT code", "energy_above_hull_meV_per_atom": 59, "magnetic_order": "none"}, "notes_on_the_results": {"notes": ["No conductivity was calculated, since the Boltzmann equation needs every phonon to be real.", "There are imaginary modes at 8 of the 8 wavevectors that were calculated. The lowest calculated mode is 53i cm⁻¹ at q = (0, 0, 1/2). It has 57% of its kinetic energy on As and 42% on S, and moves the atoms mostly along b. So the crystal would distort at 0 K, unless zero-point motion prevents it. Heat can make such a structure stable, which harmonic phonons can't show.", "The remaining notes are on the crystal's structure and ground state.", "Spin–orbit coupling narrows the gap in r²SCAN+rVV10 little, if at all. In our tests on such compounds of Pb, Bi or Po, that gap was typically 20 to 30% narrower than HSE06's, which may itself be too wide."]}, "run_times": {"this_property": ["Our DFT code, r²SCAN+rVV10 single point, 161 runs: from 17 s (20 atoms, 96 k-points) to 96 s (40 atoms, 48 k-points) on 16 vCPUs (AMD EPYC), summing to 2.5 h.", "Our DFT code, r²SCAN DFPT permittivity and Born charges with their ground state (20 atoms, 56 k-points, further k-points of its own for the field's response): 1.9 min on 16 vCPUs (AMD EPYC).", "phonopy, phonon spectrum and thermal properties from given force constants (20 atoms): 8 s on 4 vCPUs (Intel Xeon).", "phonopy, phonon density of states from given force constants (20 atoms): 3 s on 4 vCPUs (Intel Xeon).", "Together these used 40 vCPU-hours."]}}